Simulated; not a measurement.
{"formula": "Pd4Ge3Si", "space_group": "Pm", "property": "relaxed structure and formation energy", "method": {"name": "r²SCAN", "program": "dft", "known_error": "On alloys and other crystals with few anions or none in our tests, it missed measured formation enthalpies by 0.05 eV per atom and volumes by 1.5% on average. Its competing phases and elements may have used any of our builds. Put on one zero, their energies agreed within 0.13 meV per atom in nine of ten, but about one magnetic run in fifty ended in another state."}, "notes": ["A learned potential took the relaxation's first steps, and DFT finished it. No distortion of lower symmetry was looked for, except any that an order of spins or orbitals brings, so the crystal may be unstable against one.", "The hull is built from a list of measured and predicted phases of these elements, in the same method. Most of those were relaxed by a learned potential and then loosely by DFT, which in a few left the potential's cell as it was.", "In our tests the cohesive energies of 22 transition metals missed by 0.4 eV per atom on average, and a compound carries its elements' errors in proportion.", "The states at the Fermi level are averaged over about 0.1 eV.", "A label such as Pd1 counts that element's sites, in the structure's order.", "The formation energy is relative to fcc Pd (ferromagnetic in r²SCAN, unlike the real metal; the moments lower that metal by about 10 meV per Pd atom), diamond Ge and diamond Si.", "Our list of phases has no other structure of this formula, so none was compared."], "structure": {"cell": {"a": 5.725, "b": 3.536, "c": 6.244, "beta": 90.06}, "sites": [["Pd", "1a", 0, 0, 0], ["Pd", "1a", 0.4842, 0, 0.1139], ["Pd", "1b", 0.0018, 0.5, 0.6057], ["Pd", "1b", 0.4942, 0.5, 0.4849], ["Ge", "1a", 0.3143, 0, 0.7228], ["Ge", "1a", 0.8132, 0, 0.3759], ["Ge", "1b", 0.6813, 0.5, 0.8787], ["Si", "1b", 0.1816, 0.5, 0.2245]], "relaxed_in": "r²SCAN", "before_relaxation": {"source": "a calculated one from the Open Quantum Materials Database", "space_group": "Pm", "cell": {"a": 5.78, "b": 3.577, "c": 6.27, "beta": 90.1}, "sites": [["Pd", "1a", 0, 0, 0], ["Pd", "1a", 0.4836, 0, 0.1152], ["Pd", "1b", 0.0034, 0.5, 0.6076], ["Pd", "1b", 0.4959, 0.5, 0.4846], ["Ge", "1a", 0.3147, 0, 0.7206], ["Ge", "1a", 0.8134, 0, 0.3795], ["Ge", "1b", 0.6828, 0.5, 0.8826], ["Si", "1b", 0.1832, 0.5, 0.2222]]}}, "values": {"formation_energy_eV_per_atom": -0.437, "energy_above_hull_meV_per_atom": 30, "cohesive_energy_eV_per_atom": 4.53, "band_gap_eV": 0.0, "states_at_fermi_level_per_eV_per_atom": 0.25, "unenhanced_sommerfeld_coefficient_mJ_per_K2_per_mol_of_atoms": 0.6, "density_g_per_cm3": 8.82, "volume_Å3_per_atom": 15.8, "magnetic_order": "none", "dimensions_of_bonding": 3, "is_polar": true, "nearest_neighbours_Å": {"Pd–Si": 2.42, "Pd–Ge": 2.49}, "neighbours": {"Pd1": "2 Si at 2.48 Å, 4 Ge (1 at 2.50, 1 at 2.58 and 2 at 2.65 Å) and 4 Pd (1 at 2.86, 2 at 3.03 and 1 at 3.04 Å)", "Pd2": "4 Ge (1 at 2.49, 2 at 2.56 and 1 at 2.63 Å), 2 Si at 2.57 Å and 4 Pd (1 at 2.86, 2 at 2.91 and 1 at 3.04 Å)", "Pd3": "5 Ge (1 at 2.51, 2 at 2.52 and 2 at 2.62 Å), 1 Si at 2.59 Å and 4 Pd (1 at 2.92, 1 at 3.00 and 2 at 3.03 Å)", "Pd4": "1 Si at 2.42 Å, 5 Ge (2 at 2.53, 2 at 2.63 and 1 at 2.68 Å) and 4 Pd (2 at 2.91, 1 at 2.92 and 1 at 3.00 Å)", "Ge1": "6 Pd at 2.50 to 2.63 Å and 2 Ge at 2.91 Å", "Ge2": "6 Pd at 2.49 to 2.63 Å and 2 Si at 2.91 Å", "Ge3": "6 Pd at 2.51 to 2.68 Å and 2 Ge at 2.91 Å", "Si": "6 Pd at 2.42 to 2.59 Å and 2 Ge at 2.91 Å"}, "shortest_distances_of_other_pairs_Å": {"Si–Si": 3.54}, "lowest_mixture_of_other_formulas": [{"formula": "Pd6GeSi2", "space_group": "P-6", "share_of_atoms": 0.562, "formation_energy_eV_per_atom": -0.644, "structure_is_from": "our own calculations"}, {"formula": "PdGe", "space_group": "Pnma", "share_of_atoms": 0.25, "formation_energy_eV_per_atom": -0.418, "structure_is_from": "the Materials Project"}, {"formula": "Ge", "share_of_atoms": 0.188}], "energy_above_that_mixture_meV_per_atom": 30}, "notes_on_the_results": {"notes": ["The relaxed crystal is itself among the listed phases, one from OQMD.", "No lower state came from starting with parallel spins."]}, "run_times": {"relaxation_and_ground_state": ["The learned potential PET-MAD, first guess at the structure, which DFT may not use (8 atoms): 15 s on 4 vCPUs (AMD EPYC).", "r²SCAN single point, 4 runs (8 atoms): from 16 s (72 k-points, spin-polarised) to 30 s (240 k-points, spin-polarised, light settings) on 4 vCPUs (AMD EPYC), summing to 90 s.", "r²SCAN single point (8 atoms, 672 k-points): 15 s on 16 vCPUs (AMD EPYC).", "r²SCAN relaxation, 2 runs (8 atoms): 12 s (288 k-points, 5 steps) and 40 s (672 k-points, 6 steps) on 16 vCPUs (AMD EPYC).", "r²SCAN single point with band energies (8 atoms, 360 k-points, bands at 492 k-points): 18 s on 16 vCPUs (AMD EPYC).", "Together these used 30 vCPU-minutes."]}}